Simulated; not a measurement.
{"formula": "InTi4N2S", "space_group": "P-6m2", "property": "phonon-limited electrical resistivity", "method": {"name": "Harmonic phonons and their coupling to the electrons by linear response in r²SCAN, without spin–orbit coupling, and then the Boltzmann equation, whose result our own script scales to the converged plasma energy", "program": "dft", "known_error": "In our tests it gave 0.35 to 1.6 times the measured resistivities of 37 compounds, and typically 0.85 times."}, "notes": ["The mesh of phonons stands for a supercell 12 Å wide. The electrons' smearing of 0.4 eV, with which the phonons were calculated, can hide a weak charge-density wave. For the sums over the Fermi surface, the phonons and their coupling were interpolated onto a much denser mesh.", "The resistivity that is given without an axis is the inverse of the conductivity's mean over directions, the mean free path is a mean too, and the plasma energy a root mean square.", "The wire is a square one along the best of three directions at right angles, whose walls scatter every electron diffusely. Wires in other directions may differ: in our two tests on cubic metals, they gave up to 7% more in NiAl, and about twice as much in ReO₃.", "Spin fluctuations are left out, and if they are strong here they would add to the resistivity.", "In our tests on 20 superconductors, λ in r²SCAN was typically 1.5 times the value inferred from experiment."], "caution": "Some of these results are doubtful; see the notes after them.", "values": {"resistivity_300K_microohm_cm": 33, "resistivity_by_axis_300K_microohm_cm": {"a": 28, "c": 55}, "resistivity_rise_300K_percent_per_K": 0.43, "resistivity_77K_microohm_cm": 2.5, "resistivity_of_8nm_wire_along_best_of_three_axes_300K_microohm_cm": 40, "current_weighted_mean_free_path_300K_nm": 4.9, "drude_lifetime_300K_fs": 11, "electronic_thermal_conductivity_by_wiedemann_franz_300K_W_per_m_K": 22, "plasma_energy_eV": 3.6, "plasma_energy_by_axis_eV": {"a": 4.0, "c": 2.9}, "root_mean_square_fermi_speed_1e6_m_per_s": 0.36, "states_of_both_spins_at_fermi_level_per_eV_per_atom": 0.51, "electron_phonon_coupling_lambda": 0.42, "transport_electron_phonon_coupling": 0.43, "phonon_energy_below_which_half_of_the_transport_coupling_lies_meV": 31, "phonon_energy_below_which_half_of_the_resistivity_at_77K_lies_meV": 25}, "structure": {"cell": {"a": 3.133, "c": 12.464}, "sites": [["In", "1a", 0, 0, 0], ["Ti", "2g", 0, 0, 0.3649], ["Ti", "2h", "1/3", "2/3", 0.1912], ["N", "2i", "2/3", "1/3", 0.274], ["S", "1d", "1/3", "2/3", 0.5]], "relaxed_in": "r²SCAN", "starting_structure": "a calculated one from the Open Quantum Materials Database"}, "ground_state": {"method": "r²SCAN", "program": "dft", "energy_above_hull_meV_per_atom": 25, "magnetic_order": "none"}, "notes_on_the_results": {"notes": ["In μΩ cm, the resistivity is 1207 times the transport coupling, λ_tr, over the square of the plasma energy in eV, times 0.85 for how fully 300 K excites the phonons, and times 0.99 for the rest: the current favours the states that scatter least, and the bands change within kT of the Fermi level. The rise with temperature and the value at 77 K are by Ziman's formula, which at 77 K lay 10 to 80% above the full Boltzmann equation in our tests.", "The mean free path isn't scaled to the converged plasma energy, and its convergence with the mesh for the Fermi surface wasn't checked. With an eighth of the points on the mesh for the Fermi surface, the resistivity comes out within 1%, and the wire's differs by under 1%. The full mesh's density of states is within 3% of the converged one. The phonons' own mesh wasn't refined. At q = (0, 0, 0.5) and q = (0.5, 0, 0.5) in the reciprocal axes of the cell that is given, where a distortion would double the primitive cell, the phonons are merely interpolated, so an instability there could be missed."]}, "run_times": {"this_property": ["r²SCAN single point, 2 runs (8 atoms): 9 s (128 k-points) and 34 s (1,024 k-points) on 4 vCPUs (Intel Xeon).", "r²SCAN relaxation (8 atoms, 432 k-points, 4 steps): 32 s on 4 vCPUs (Intel Xeon).", "r²SCAN DFPT electron–phonon coupling with its ground state, Boltzmann resistivity and Eliashberg equations (8 atoms, 432 k-points, 16-point q-mesh, 8,192-point fine k- and q-mesh): 11 min on 60 vCPUs (Intel Xeon).", "Together these used 11 vCPU-hours."]}}